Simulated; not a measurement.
{"molecule": "BEt2", "what": "The cross section and rate for the ionisation of diethylboron by electrons, with its polarisability, in the gas", "formula": "C4H10B", "ligands": {"Et": "ethyl"}, "about": "Each species is calculated as one molecule in vacuum, in its lowest form found. Molecules are chosen to fill series, and some have never been made.", "series": ["The ions of MEt2, in the gas", "The ions of BEtX, in the gas", "The ions of BX2, in the gas", "The ions of BH₂₋ₙEtₙ, in the gas", "The ions of BMe₂₋ₙEtₙ, in the gas", "The ions of BEtₙ, in the gas", "The ions of BEt₂₋ₙClₙ, in the gas"], "method": {"structure": "The lowest form found of the neutral, a doublet, from starts that the learned potential OrbMol-v2 proposed. It was relaxed in ωB97X-D3(BJ), in PySCF.", "cross_section": "The binary-encounter-Bethe (BEB) model of Kim and Rudd (Phys. Rev. A 50, 3954), a formula with no fitted constant, on the binding and kinetic energies of Hartree–Fock orbitals from PySCF 2.15.1. Those are in def2-TZVP. The level with the largest share (100%) of the orbital that ωB97X-D3(BJ)'s ion lacks is moved to ωB97M-V's vertical ionisation energy, as is any that lies above that, and the others keep Hartree–Fock's energies, which are often too deep. The rates depend strongly on those levels, so they're rougher than the peak. It's the total over all the ions that a collision gives, but leaves out excitation followed by autoionisation. Orbitals of like energies are listed together.", "on_G₀W₀'s_levels": "The same sum, on ωB97X-D3(BJ)'s orbitals in that basis, with their binding energies from PySCF's G₀W₀ (density-fitted, by analytic continuation), and with no level moved. Each estimates a band of the photoelectron spectrum, without spin–orbit coupling, though beyond about 20 eV a real band often breaks up into satellites. Levels that DFT puts deeper than 40 eV only keep DFT's energies, and are marked so. A level's make-up is Löwdin's, in the free atoms' orbitals. Each spin has levels of its own, which only roughly stand for the ion's multiplets.", "dipole_and_polarisability": "ωB97M-V without its VV10 term, in PySCF, with all electrons in x2c-TZVPPall and diffuse functions. The polarisability is the electronic part alone, from the dipole in small static fields."}, "checks_against_measurements": ["On 13 measured peak cross sections of main-group molecules (etchants, CO2 and halides of Si, Ga, Ge and Sn), BEB on Hartree–Fock's levels is off by a mean of 1.54 Å² (20.6%), and it misses the limits that were set beforehand (20% in values, 50% in their differences, and 85% of those with the right sign). Its mean signed error is -9.8%, and its largest is 3.71 Å². Its differences between related molecules are 38% off, and 10 of the 11 that are clearly not zero have the right sign. On those 13, BEB on G₀W₀'s levels is off by 22.7%, and misses the limits too. On 7 more (alcohols, oxides of nitrogen and C2H2), which are too few to judge, the two are off by 12.5% and 20.6%, or 16.1% and 19.5% with a rough value for SiMe4.", "The rates, and the cross sections away from the peak, aren't checked.", "On 240 measured photoelectron bands up to 20 eV, of 50 small closed-shell molecules with no metal (matched in order), G₀W₀ is off by a mean of 0.24 eV (1.6%) and at most 1.0 eV, which passes the limit of 3% that was set beforehand. On 58 measured first bands of closed shells, many with heavy atoms, G₀W₀ is off by a mean of 0.15 eV (1.3%) and at most 0.5 eV, which passes the limit of 3% that was set beforehand. Radicals' aren't checked.", "On 16 measured polarisabilities (of hydrides, halides, three metallocenes and OsO4), ωB97M-V is off by a mean of 0.31 Å³ (3.6%), which passes the limit of 6% that was set beforehand, as do its trends. It had no case like this one, so this counts as unchecked."], "vertical_ionisation_energy_eV": {"ωB97M-V": 6.96, "PBE0-D3(BJ)": 7.15, "r²SCAN-D4": 7.2, "B2GP-PLYP-D3(BJ)": 7.08, "CCSD(T)": 7.11}, "Hartree–Fock_orbitals_[binding_eV,kinetic_eV,electrons]": [[8.1, 25.0, 1, "moved to the ionisation energy"], [11.8, 34.1, 1], [12.1, 33.8, 1], [13.0, 28.4, 2], [13.3, 28.9, 3], [13.7, 30.1, 3], [14.7, 31.6, 2], [15.9, 24.8, 4], [16.4, 23.3, 2], [16.4, 27.2, 1], [17.2, 27.7, 1], [22.5, 34.7, 2], [23.5, 33.3, 2], [27.7, 34.4, 4], [206.7, 296.7, 2], [305.1, 435.9, 8]], "BEB_cross_section_Å²": {"8 eV": 0.192, "10 eV": 0.554, "12 eV": 0.86, "15 eV": 1.91, "20 eV": 4.86, "30 eV": 9.19, "50 eV": 12.7, "70 eV": 13.4, "100 eV": 12.9, "200 eV": 10.1, "500 eV": 5.84, "1000 eV": 3.52}, "its_peak": {"eV": 72, "Å²": 13.4}, "BEB_rate_coefficient_for_Maxwellian_electrons_m³_per_s": {"kT = 2 eV": {"value": 6.4e-16, "with_the_methods'_highest_and_lowest_ionisation_energies": [5.6e-16, 6.4e-16]}, "kT = 3 eV": {"value": 3.5e-15, "with_the_methods'_highest_and_lowest_ionisation_energies": [3.2e-15, 3.5e-15]}, "kT = 5 eV": {"value": 1.9e-14, "with_the_methods'_highest_and_lowest_ionisation_energies": [1.8e-14, 1.9e-14]}, "kT = 10 eV": {"value": 9.4e-14, "with_the_methods'_highest_and_lowest_ionisation_energies": [9.2e-14, 9.4e-14]}}, "on_G₀W₀'s_levels": {"G₀W₀_levels_[binding_eV,kinetic_eV,electrons,make-up]": [[7.3, 25.3, 1, "62% B 2p"], [11.2, 34.7, 2, "62% C 2p"], [12.5, 29.1, 2, "52% C 2p, 46% H 1s"], [12.8, 30.0, 4, "59% C 2p, 36% H 1s"], [13.0, 30.8, 2, "62% C 2p, 30% H 1s"], [13.8, 32.3, 2, "77% C 2p"], [14.9, 25.8, 2, "65% C 2p, 25% H 1s"], [15.2, 24.9, 2, "65% C 2p, 30% H 1s"], [15.4, 27.8, 1, "66% C 2p"], [15.5, 23.6, 2, "63% C 2p, 29% H 1s"], [15.8, 28.1, 1, "63% C 2p"], [20.2, 35.6, 2, "39% C 2s, 36% H 1s"], [21.0, 34.1, 2, "37% C 2s, 30% H 1s"], [24.2, 35.2, 4, "59% C 2s, 26% H 1s"], [186.5, 296.2, 2, "99% B 1s", "DFT's"], [279.2, 435.5, 8, "99% C 1s", "DFT's"]], "BEB_cross_section_Å²": {"8 eV": 0.106, "10 eV": 0.43, "12 eV": 0.78, "15 eV": 2.15, "20 eV": 5.54, "30 eV": 10.3, "50 eV": 14.0, "70 eV": 14.6, "100 eV": 14.0, "200 eV": 10.9, "500 eV": 6.26, "1000 eV": 3.77}, "its_peak": {"eV": 70, "Å²": 14.6}, "BEB_rate_coefficient_for_Maxwellian_electrons_m³_per_s": {"kT = 2 eV": 5.7e-16, "kT = 3 eV": 3.6e-15, "kT = 5 eV": 2.1e-14, "kT = 10 eV": 1e-13}, "agreement": "Its first level, at 7.34 eV, is 5% above ωB97M-V's vertical ionisation energy. Its peak is 9% above that on Hartree–Fock's levels, and its rate at kT = 3 eV is 1% above theirs."}, "in_ωB97M-V": {"dipole_moment_D": 1.12, "mean_polarisability_Å³": 10.9}, "atoms_in_ωB97X-D3(BJ)_Å": "B 0.000 0.000 0.000; C -0.816 2.105 1.396; C 0.205 1.480 0.438; H -0.907 1.508 2.317; H -1.816 2.146 0.935; H -0.536 3.132 1.681; H 1.211 1.469 0.910; H 0.336 2.110 -0.465; C 0.603 -2.280 -1.218; C 0.686 -0.750 -1.180; H -0.445 -2.617 -1.191; H 1.071 -2.693 -2.126; H 1.110 -2.725 -0.348; H 1.738 -0.410 -1.262; H 0.191 -0.320 -2.077", "run_times": ["ωB97X-D3(BJ) relaxations of a neutral species, with its vibrations, and its single points in four functionals and with spin–orbit coupling, and its ions at that structure, its Hartree–Fock orbitals and its dipole in small fields, in PySCF (15 atoms): 541 s on 4 vCPUs (AMD EPYC).", "ωB97X-D3(BJ) single points of a neutral and its cation, with the neutral's Hartree–Fock orbitals and G0W0 levels, in PySCF (15 atoms): 60 s on 4 vCPUs (AMD EPYC)."]}